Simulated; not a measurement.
{"film": "ScSi", "face": "ScSi(010)", "precursor": "Sc(N(CH3)2)3", "co_reactants": ["Si2H6"], "about": "A calculated cycle of thermal atomic layer deposition (ALD), in growth on one face of the film itself, so it says nothing of nucleation on another material. Its values are calculated, and use a measurement only where they say so. The precursor and the process may never have been tried, and volatility wasn't calculated. * marks an adsorbed species, (g) a gas and (s) a solid. Formulas show which atoms are joined, and no multiple bonds.", "caveat": "In rev-vdW-DF2's tests of this slab with Cl, CO and an adatom, a finer k-mesh than the energies' moved an energy of adsorption by up to 0.01 eV (0.6%), a wider cell (where the site was the same) by 0.007 eV (0.3%), and more held layers by 0.02 eV (1.1%), where the percentages are of those energies' mean size. Its low work function can bring the program's warning of density in the vacuum, but 7.5 Å more vacuum moved the energies of HN(CH₃)₂, CH₃ and Br by at most 0.001 eV (0.1% of their binding).", "series": ["Thermal ALD on ScSi(010) with Si2H6, in which the metal's precursor changes", "Thermal ALD on ScSi(010) from Sc(N(CH3)2)3, in which the co-reactant changes", "Thermal ALD from Sc(N(CH3)2)3 and Si2H6, in which the film or its face changes"], "conditions": "Sc(N(CH3)2)3 at 10 Pa for 2 s, then Si2H6 at 100 Pa for 10 s, each followed by 5 s in vacuum. Single Sc(N(CH3)2)3 units are in equilibrium with larger molecules, which are taken to land as such units with no barrier.", "method": {"slab": "The slab was cut from the crystal at rev-vdW-DF2's lattice (a = 3.975, b = 9.870, c = 3.658 Å), and is 7.6 Å thick, with its lowest 50% of atoms held and Sc and Si outermost. In rev-vdW-DF2 it had the lowest surface energy of 26 endings of 9 low-index faces that aren't polar, each in its smallest cell, at chemical potentials midway between those of the film's equilibria with its two neighbouring solids.", "dft": "Plane-wave PAW DFT in our DFT code. Each adsorbed fragment and each step was calculated alone on a slab about 11 to 14 Å wide. Learned potentials proposed poses and paths, and rev-vdW-DF2 gave the structures and the adsorbates' harmonic vibrations. r²SCAN+rVV10, optB88-vdW and RPBE are single points on those. optB88-vdW is close kin to rev-vdW-DF2, so their agreement shows little. RPBE has no dispersion, and can leave a molecule unbound on those structures, which acts as a false barrier to its landing, so its kinetics means little for bulky precursors.", "network": "The steps were listed by rule: the loss of each ligand, the scissions of small fragments, chosen transfers of H and of ligands, and the ways to volatile products. A step outside that list may be faster. A metal complex or silane that any of our cycles doses is taken only in the pose in which it lands, even where a step makes it on the face. Some have a form that is lower by 0.2 to about 2 eV, so such a step can be far too slow. A larger ligand breaks down only by the one or two routes that a rough search with the learned potential PET-MAD found easiest, and takes H in one order. That choice matters: for one Ru precursor, adding other cycles' carbon fragments cut the growth 7 to 600 times, and the precursor's own deposition thousands of times.", "rates": "Harmonic transition-state theory, on the adsorbates' own modes less a saddle's lowest, with those under 50 cm⁻¹ raised to that, and ideal gases with their full entropy. There's no tunnelling, and equivalent paths count once. Diffusion and a molecule's landing in its adsorbed state are assumed to have no barrier. An atom joins or leaves a solid, with no barrier, as a bare adatom. On a flat face a lone one usually lies well above the solid, so the last ligand may leave more easily at a real step or island. A metal atom can also do so with one of the face's O, as at a kink, and in a further run with one halogen. Either can give etching, which may or may not be real. Where DFT's layers of a compound film's own elements, or of Al or Zn, gather into islands, atoms also pass straight between those and the solids, which can speed etching as well as growth, though a step's values are a lone adatom's. Other atoms first have to leave theirs.", "simulation": "Our own mean-field rate equations, with 15 sites a nm² and nothing fitted to measurements, ran from the clean face for up to 100 cycles. Residues can go on building up for thousands, so even a growth that isn't marked as still changing may later fall, or stop. By-products never return, one with a metal, Si or B but no C or H leaves no faster than its vapour pressure in that functional allows (where it isn't also a reactant, and the calculated solids and 100 Pa of O2 can make it up; RPBE's is often many powers of ten above the others', and can give false etching), and the face keeps its structure. In a cycle, residues stay on top and block the face, and a solid that their chemical potentials favour is only noted. The precursor was also run by itself, on the steps that all its cycles on this face share, and once more with its metal's carbides, nitrides, oxides and phosphides free to grow and one atomic layer of the film within reach. Any carbon of its own can also become graphite, with no barrier, in a third such run, and in no other. In those three its own O, and its N except on a nitride, are crowded as its other fragments are. No other solid has a surface of its own, so the model can miss the growth of an oxide that ends a real window. The cycles ended sooner only where they repeated exactly, or were very slow to integrate. Any others are marked as still changing if their deposit varied by over 5% plus 0.005 atoms a nm² in the last 30, unless they swing. A swing's mean can depend on the time steps. The metal and each calculated compound of the film's two elements can grow, with no barrier to nucleation or to mixing, though a bare metal atom reaches a compound only through its pure solid, and one atomic layer of the earlier film can react in each cycle, or in the whole of a reactant's run by itself. Many windows rest on that depth. Si or B that nothing takes up stays adsorbed, so its dose limits itself by assumption. Bare foreign adatoms that are under 1e-20 a site name no solid, unless the face also holds islands of them, or bare carbon chains.", "crowding": "A fragment's binding weakens as in DFT's layers of it, or of one with the same two or more atoms other than H, and steeply beyond the densest, which a small cell can make too sharp for a large ligand. Any other, and NH3, is raised by the layer's spreading pressure times its van der Waals footprint, and if it's volatile by at most its binding. Any attraction in DFT's layers is left out, unless single atoms gather into islands. A gas with a calculated vapour pressure counts as volatile above 1e-4 Pa, a sharp switch that can itself start or stop the growth. Only this cycle's own layers lend their curves, so another cycle on this face may crowd the same fragment differently. A molecule that may lie on top of the layer takes almost no room, so one that evaporates slowly can pile up past a layer. A metal complex's saddle is raised as its reactants are, and any other by the mean of its two sides. There are no hydrogen bonds between unlike species, so NH3 and H2O are hindered too much. In 5678 of our rev-vdW-DF2 calculations of a fragment or a saddle in a layer of another, made after this rule was chosen, the mean rise was 0.52 eV, and 0.80 eV by this rule, whose mean error was 0.50 eV (77% of the rises' mean size). 40% of those layers were of O, CO, Cl or F, and 75% on pure metals. A full layer can jam, since a step's products need their whole size in it, which can give a false lack of growth. Growth can be very sensitive to those sizes: making one residue 7% smaller cut one cycle's a hundredfold, and giving fragments that differ only in H their own sizes, in place of one, moved some onsets by over 200 K, in several functionals alike. The model also assumes that H crowds only H, that bare metal atoms crowd only each other, that a co-reactant's own O, N, halogen, Si, B, Al or Zn species crowd only each other (but for O beside a halide or oxide precursor), and that all the rest crowd each other. In DFT's layers those groups do crowd each other. The assumption stands in for a real layer's defects and for reactions on top of it, so the groups' amounts can add up to more than a real face holds. One further run has a single group. Where a layer was calculated in two cells, and its lone fragment binds more strongly in the wider one than in the narrower, that gain is left out, as is any smaller repulsion."}, "checks_against_measurements": ["This model missed our pass mark against published processes (70% of each outcome right, and temperatures within 50 K, better than guessing their median and 75% in order). So did an earlier version, whose cases guided its changes. It ran at its own doses, on flat faces, and is fitted to no case, but wasn't built blind to any. Growth counted, self-limited or not, at any temperature that the paper tried, unless one foreign solid stayed favoured. The figures are rev-vdW-DF2's. Its new cases are too few for a pass. Of 6 processes that grew the metal, it grew it in 3, but all of those are just old cases with one more dose. In 6 that grew an oxide or a nitride, it grew no metal, but nothing else either. For 7 precursors, its temperatures of decomposition were a mean 219 K from the published ones (42% of the absolute temperature; +162 K with its sign), or 120 K (23%; +40 K) if their carbon can become graphite, against 85 K for guessing their median. Many of the published ones are only upper bounds, and one is disputed. On the old cases, which are no test of the changes, it grew the metal in 19 of the 24 that did (RPBE in 4, and rev-vdW-DF2 in 2 if every adsorbate crowds every other), and wrongly in 3 of the 11 that didn't. It was off by 78 K (16%; +58 K) in 18 lowest reported temperatures of growth, against 47 K for guessing, and by 267 K (50%; +255 K) in 8 of decomposition, or 126 K (24%; +37 K) with graphite, against 86 K. Temperatures outside 50 to 650 °C count as those ends, and without graphite 9 of the 15 precursors didn't decompose below 650 °C. Most of the processes that grew the metal burn the ligands of Ru, Rh or Ir, and none confirms the model's growth from a chloride, or of a silicide or an aluminide.", "The model also missed our pass mark on published processes for Co, Cu, Ni, Pt, W and four nitrides, with no silicide or aluminide among them. They were listed beforehand, but the model was then changed after runs on closely related cycles, and a few weren't calculated. In rev-vdW-DF2 it grew the metal in 13 of 15 that did (7 if every adsorbate crowds every other, and 4 in RPBE), though two of those were only a Cu precursor's own decomposition. The count stayed at 13 until more of nitrogen's steps were added, which made it 14, but that came after these results had been seen, so the gain is no test. It grew the metal in just 2 of 12 more that had been set aside as poorer tests. It grew a conducting nitride in 2 of 10 that did, and only from 450 °C. Of 28 that gave an oxide, another nitride or nothing, it wrongly grew the conductor in 11 (4 with that crowding), and nothing in 14. With O₂ or O₃ as the only co-reactant, all 12 processes of Co, Cu, Ni and W really gave oxides, but it gave the metal in 7. It was off by a mean 122 K (23% of the absolute temperature; +89 K with its sign) in 11 lowest reported temperatures of growth, most of all on the nitrides, against 79 K for guessing their median. In 11 temperatures of decomposition, many only bounds and none on Cu or Ni, it was off by 264 K (51%; +264 K), or 135 K (26%; +84 K) with graphite, against 66 K. Those figures count as 650 °C the 2 that didn't grow below that, and the 7 that didn't decompose (1 with graphite).", "Against the tabulated enthalpies of 26 whole reactions of 12 precursors (halides, carbonyls and RuO₄), for each molecule of precursor, the mean absolute error was 1.57 eV (47% of the mean size) in rev-vdW-DF2, 1.59 (47%) in r²SCAN+rVV10, 1.94 (57%) in optB88-vdW and 1.76 (52%) in RPBE. Every one was too far uphill in every method, so the methods' spread doesn't show this error. VASP repeated three of them in all but RPBE, and was a further 0.05 to 0.36 eV uphill (2% to 13% of the error). In rev-vdW-DF2, 93 differences between them of over 0.3 eV (5.1 on average) were 15% off, and 95% had the right sign. So rev-vdW-DF2 missed our pass mark (0.5 eV and 15%). For 3 that burn two precursors' ligands, the mean absolute error was 5.53 eV (8.9% of the mean size) in rev-vdW-DF2, 4.46 (7.1%) in r²SCAN+rVV10, 5.67 (9.1%) in optB88-vdW and 4.88 (7.8%) in RPBE. So rev-vdW-DF2 missed our pass mark (the same).", "Against 15 barriers of small molecules on Ru, Rh, Ir and NiAl, derived from measurements (three are those of functionals that match molecular beams, one of them RPBE), the mean absolute error was 0.41 eV (46% of the mean size) in rev-vdW-DF2, 0.50 (55%) in r²SCAN+rVV10, 0.35 (39%) in optB88-vdW and 0.16 (18%) in RPBE. On average rev-vdW-DF2 put the 7 from the gas 0.56 eV (77%) too low, the 5 splittings on the surface 0.29 eV (31%) too low and the 3 recombinations 0.28 eV (22%) too high. In rev-vdW-DF2, 29 differences between them of over 0.2 eV (0.87 on average) were 58% off, and 86% had the right sign. So rev-vdW-DF2 missed our pass mark (0.2 eV and 25%, with differences under 50% off and 85% right in sign). RPBE met it. Trends between faces are barely tested. No measured case had a halogen, a precursor or a large ligand, or was on Mo or a silicide.", "Against 9 binding energies of H, O and small molecules on Ru, Rh and Ir, derived from measurements, the mean absolute error was 0.33 eV (29% of the mean size) in rev-vdW-DF2, 0.49 (43%) in r²SCAN+rVV10, 0.33 (29%) in optB88-vdW and 0.29 (25%) in RPBE. In rev-vdW-DF2, all of them were too strong. RPBE's error is mostly that of NH₃ and two alkanes, which it binds too weakly or not at all. In rev-vdW-DF2, 7 differences between them of over 0.2 eV (0.61 on average) were 25% off, and 100% had the right sign. So rev-vdW-DF2 missed our pass mark (0.2 eV and 25%, with differences under 50% off and 85% right in sign). Trends between faces are barely tested. No measured case had a halogen, a precursor or a large ligand, or was on Mo or a compound."], "this_network": {"fragments": 59, "steps": {"with a saddle": 90, "with no saddle on their lowest proposed path": 3, "with an estimated top": 1}, "layers": 16}, "how_steps_are_given": "Each functional's list is the reaction energy and the barrier (electronic, in eV), and log10 of the rate constant per second at 200, 300 and 400 °C. All are for the bare face, and count from reactants that lie apart, so crowding changes them. A rate is the constant times each reactant's coverage, and a landing's is for one site at its dose's pressure. The bonds and the prefactor are rev-vdW-DF2's, and the prefactor goes with the electronic barrier at 300 °C. The lists of fastest steps rank only scissions, chosen transfers and desorption, and not additions or most other reverse steps, which may be faster.", "cycle": {"simulation": "rev-vdW-DF2's at 400 °C", "outcome": "no growth of ScSi, with solid SiC favoured", "route": "A closed route for one unit of film, which doesn't run at any useful rate. It's pieced together from the commonest steps in any of that simulation's cycles, with a preference for taking up a co-reactant and for ordinary by-products.", "net": {"reaction": "Sc(N(CH3)2)3(g) + 1/2 Si2H6(g) → ScSi(s) + 3 CH3NCH2(g) + 3 H2(g)", "electronic energy, and free energy at 200, 300 and 400 °C with each gas at 1 bar, in eV": {"rev-vdW-DF2": [2.55, -0.73, -1.3, -1.88], "r²SCAN+rVV10": [2.92, -0.36, -0.93, -1.51], "optB88-vdW": [2.72, -0.56, -1.14, -1.72], "RPBE": [2.36, -0.92, -1.5, -2.07]}, "agreement": "The functionals agree on the sign at 300 °C, where they differ by up to 0.57 eV, or 47% of its mean size.", "by_other_methods": {"about": "Enthalpy at 298 K, partly from measurement. The gases and the solid's free atoms are in each method, in Gaussians, with rev-vdW-DF2's vibrations. The atoms condense by their elements' measured enthalpies of sublimation (CRC Handbook, 2000), and a compound forms from its elements in rev-vdW-DF2. It has no spin–orbit coupling, whose lowering of a heavy atom would put deposition further downhill. No rate or simulation uses it. Against the tabulated enthalpies of 12 reductions of gaseous halides and oxides by H₂, the mean absolute error was 0.46 eV (20% of the mean size) in ωB97M-V, 0.55 (23%) in ωB97M(2) and 0.35 (15%) in CCSD(T). So ωB97M-V missed our pass mark (0.5 eV and 15%). On the 26 reactions by which the slabs' methods were checked, the mean absolute error was 0.72 eV (21% of the mean size) in ωB97M-V, 0.85 (25%) in ωB97M(2) and 0.32 (9.4%) in CCSD(T). On the 3 that burn ligands, the mean absolute error was 1.68 eV (2.7% of the mean size) in ωB97M-V, 1.68 (2.7%) in ωB97M(2) and 0.32 (2.1%) in CCSD(T) (on the 1 that gave a value). No scored case had Rh or Ir.", "enthalpy_at_25_°C_eV": {"CCSD(T)": 2.11, "ωB97M-V": 1.98, "ωB97M(2)": 2.01}}}, "doses": [{"dose": "Sc(N(CH3)2)3", "sum": "Sc(N(CH3)2)3(g) + Si* → ScSi(s) + 3 CH3NCH2(g) + 3/2 H2(g)", "steps": [{"step": "Sc(N(CH3)2)3(g) → Sc(N(CH3)2)3*", "rev-vdW-DF2": [-3.82, 0.0, -2.1, 0.1, 1.5], "r²SCAN+rVV10": [-4.07, 0.0, -3.2, -0.9, 0.7], "optB88-vdW": [-4.04, 0.0, -3.0, -0.7, 0.9], "RPBE": [-1.7, 0.0, 3.2, 3.7, 3.7]}, {"step": "Sc(N(CH3)2)3* → Sc(CH3NCH2)(N(CH3)2)2* + H*", "rev-vdW-DF2": [-0.55, 0.78, 5.7, 6.9, 7.7], "r²SCAN+rVV10": [-0.61, 0.82, 5.4, 6.6, 7.5], "optB88-vdW": [-0.59, 0.79, 5.7, 6.9, 7.7], "RPBE": [-0.46, 0.88, 4.7, 6.1, 7.0], "bonds_at_the_saddle": "C–H 1.60 Å", "log10_prefactor": 13.8}, {"step": "Sc(CH3NCH2)(N(CH3)2)2* → Sc(N(CH3)2)2* + CH3NCH2*", "note": "In DFT further bonds parted beyond its top.", "rev-vdW-DF2": [1.58, 1.84, -4.8, -1.5, 0.8], "r²SCAN+rVV10": [1.68, 1.94, -5.8, -2.3, 0.1], "optB88-vdW": [1.65, 1.86, -5.0, -1.6, 0.7], "RPBE": [1.34, 1.61, -2.3, 0.6, 2.6], "bonds_at_the_saddle": "Sc–C 3.20 Å", "log10_prefactor": 14.7}, {"step": "Sc(N(CH3)2)2* → Sc(CH3NCH2)(N(CH3)2)* + H*", "rev-vdW-DF2": [-0.44, 0.54, 8.7, 9.4, 10.0], "r²SCAN+rVV10": [-0.5, 0.67, 7.3, 8.3, 9.0], "optB88-vdW": [-0.49, 0.55, 8.6, 9.3, 9.9], "RPBE": [-0.41, 0.64, 7.6, 8.6, 9.2], "bonds_at_the_saddle": "C–H 1.59 Å", "log10_prefactor": 14.2}, {"step": "Sc(CH3NCH2)(N(CH3)2)* → Sc(N(CH3)2)* + CH3NCH2*", "rev-vdW-DF2": [1.66, 2.06, -8.5, -4.7, -2.0], "r²SCAN+rVV10": [1.78, 2.24, -10.5, -6.3, -3.4], "optB88-vdW": [1.68, 2.04, -8.3, -4.6, -1.9], "RPBE": [1.43, 2.05, -8.5, -4.7, -2.0], "bonds_at_the_saddle": "Sc–N 3.92 Å", "log10_prefactor": 13.4}, {"step": "Sc(N(CH3)2)* → Sc(CH3NCH2)* + H*", "rev-vdW-DF2": [-0.46, 0.61, 7.7, 8.6, 9.2], "r²SCAN+rVV10": [-0.51, 0.68, 7.0, 8.0, 8.7], "optB88-vdW": [-0.48, 0.64, 7.4, 8.4, 9.0], "RPBE": [-0.33, 0.71, 6.7, 7.7, 8.5], "bonds_at_the_saddle": "C–H 1.63 Å", "log10_prefactor": 14.0}, {"step": "Sc(CH3NCH2)* → Sc* + CH3NCH2*", "rev-vdW-DF2": [1.58, 1.85, -5.8, -2.4, 0.0], "r²SCAN+rVV10": [1.81, 2.03, -7.6, -3.9, -1.3], "optB88-vdW": [1.57, 1.82, -5.4, -2.1, 0.2], "RPBE": [1.43, 1.75, -4.6, -1.4, 0.8], "bonds_at_the_saddle": "Sc–C 3.11 Å", "log10_prefactor": 13.9}, {"step": "CH3NCH2* → CH3NCH2(g)", "times": "3", "rev-vdW-DF2": [1.74, 1.74, -1.5, 1.6, 3.9], "r²SCAN+rVV10": [1.85, 1.85, -2.7, 0.7, 3.0], "optB88-vdW": [1.81, 1.81, -2.3, 1.0, 3.3], "RPBE": [1.07, 1.07, 5.5, 7.5, 8.8], "log10_prefactor": 16.9}, {"step": "2 H* → H2*", "times": "3/2", "rev-vdW-DF2": [0.55, 1.13, 2.1, 4.2, 5.7], "r²SCAN+rVV10": [0.62, 1.21, 1.3, 3.5, 5.1], "optB88-vdW": [0.6, 1.19, 1.5, 3.7, 5.2], "RPBE": [0.55, 1.19, 1.5, 3.7, 5.2], "bonds_at_the_saddle": "H–H 1.36 Å", "log10_prefactor": 14.1}, {"step": "H2* → H2(g)", "times": "3/2", "rev-vdW-DF2": [0.22, 0.22, 11.9, 12.1, 12.3], "r²SCAN+rVV10": [0.24, 0.24, 11.7, 11.9, 12.1], "optB88-vdW": [0.22, 0.22, 11.8, 12.1, 12.2], "RPBE": [0.05, 0.05, 13.0, 13.1, 13.1], "log10_prefactor": 14.0}, {"step": "Sc* → Sc(s)", "reaction_energy_eV": {"rev-vdW-DF2": -1.38, "r²SCAN+rVV10": -1.45, "optB88-vdW": -1.35, "RPBE": -1.39}}, {"step": "Sc(s) + Si* → ScSi(s)", "reaction_energy_eV": {"rev-vdW-DF2": -1.31, "r²SCAN+rVV10": -1.31, "optB88-vdW": -1.24, "RPBE": -1.1}}]}, {"dose": "Si2H6", "sum": "1/2 Si2H6(g) → 3/2 H2(g) + Si*", "steps": [{"step": "Si2H6(g) → Si2H6*", "times": "1/2", "rev-vdW-DF2": [-1.84, 0.0, 5.0, 5.0, 4.9], "r²SCAN+rVV10": [-1.93, 0.0, 5.0, 5.0, 4.9], "optB88-vdW": [-1.88, 0.0, 5.0, 5.0, 4.9], "RPBE": [-0.96, 0.0, 5.0, 5.0, 4.9]}, {"step": "Si2H6* → SiH3SiH2* + H*", "times": "1/2", "rev-vdW-DF2": [-0.35, 0.22, 11.2, 11.5, 11.8], "r²SCAN+rVV10": [-0.36, 0.27, 10.7, 11.1, 11.4], "optB88-vdW": [-0.38, 0.26, 10.7, 11.1, 11.5], "RPBE": [-0.38, 0.26, 10.7, 11.1, 11.4], "bonds_at_the_saddle": "Si–H 2.04 Å", "log10_prefactor": 13.5}, {"step": "SiH3SiH2* → SiH2* + SiH3*", "times": "1/2", "rev-vdW-DF2": [-0.04, 0.67, 6.1, 7.1, 7.9], "r²SCAN+rVV10": [-0.05, 0.7, 5.7, 6.9, 7.7], "optB88-vdW": [0.02, 0.8, 4.6, 6.0, 6.9], "RPBE": [-0.07, 0.84, 4.2, 5.6, 6.6], "bonds_at_the_saddle": "Si–Si 2.65 Å", "log10_prefactor": 13.0}, {"step": "SiH3* → SiH2* + H*", "times": "1/2", "rev-vdW-DF2": [-0.17, 0.23, 10.7, 10.9, 11.1], "r²SCAN+rVV10": [-0.18, 0.24, 10.5, 10.8, 11.0], "optB88-vdW": [-0.1, 0.31, 9.8, 10.2, 10.5], "RPBE": [-0.03, 0.41, 8.7, 9.3, 9.7], "bonds_at_the_saddle": "Si–H 1.97 Å", "log10_prefactor": 12.9}, {"step": "SiH2* → SiH* + H*", "rev-vdW-DF2": [-0.46, 0.2, 11.2, 11.6, 11.8], "r²SCAN+rVV10": [0.22, 11.0, 11.4, 11.7], "optB88-vdW": [-0.5, 0.22, 11.1, 11.5, 11.7], "RPBE": [-0.5, 0.22, 11.0, 11.4, 11.7], "bonds_at_the_saddle": "Si–H 2.05 Å", "log10_prefactor": 13.3}, {"step": "SiH* → Si* + H*", "rev-vdW-DF2": [-0.17, 0.4, 9.0, 9.7, 10.2], "r²SCAN+rVV10": [-0.24, 0.42, 8.8, 9.5, 10.1], "optB88-vdW": [-0.21, 0.41, 8.9, 9.6, 10.1], "RPBE": [-0.25, 0.41, 8.9, 9.6, 10.2], "bonds_at_the_saddle": "Si–H 2.40 Å", "log10_prefactor": 13.2}, {"step": "2 H* → H2*", "times": "3/2", "values": "as above"}, {"step": "H2* → H2(g)", "times": "3/2", "values": "as above"}]}]}, "competing_reactions": {"fastest_steps_of_each_reactant_and_ligand": {"Sc(N(CH3)2)3*": [{"step": "Sc(N(CH3)2)3* → Sc(CH3NCH2)(N(CH3)2)2* + H*", "values": "as above"}, {"step": "Sc(N(CH3)2)3* → Sc(N(CH3)2)2* + N(CH3)2*", "rev-vdW-DF2": [0.78, 0.94, 3.4, 5.1, 6.3], "r²SCAN+rVV10": [0.79, 1.04, 2.3, 4.2, 5.5], "optB88-vdW": [0.81, 0.96, 3.1, 4.9, 6.1], "RPBE": [0.58, 0.82, 4.6, 6.1, 7.1], "bonds_at_the_saddle": "Sc–N 4.00 Å", "log10_prefactor": 13.3}, {"step": "Sc(N(CH3)2)3* + H* → Sc(N(CH3)2)2* + HN(CH3)2*", "note": "Its top is the highest of several saddles.", "rev-vdW-DF2": [1.15, 1.74, -7.6, -4.0, -1.6], "r²SCAN+rVV10": [1.17, 1.77, -7.9, -4.3, -1.8], "optB88-vdW": [1.28, 1.85, -8.7, -4.9, -2.3], "RPBE": [0.9, 1.61, -6.1, -2.8, -0.5], "bonds_at_the_saddle": "Sc–N 3.33 Å, N–H 1.05 Å", "log10_prefactor": 11.3}, {"step": "Sc(N(CH3)2)3* → Sc(N(CH3)2)3(g)", "rev-vdW-DF2": [3.82, 3.82, -20.5, -13.5, -8.7], "r²SCAN+rVV10": [4.07, 4.07, -23.2, -15.7, -10.5], "optB88-vdW": [4.04, 4.04, -22.8, -15.4, -10.3], "RPBE": [1.7, 1.7, 2.1, 5.1, 7.2], "log10_prefactor": 20.1}], "Si2H6*": [{"step": "Si2H6* → SiH3SiH2* + H*", "values": "as above"}, {"step": "Si2H6* → 2 SiH3*", "rev-vdW-DF2": [-0.21, 8.1, 9.0, 9.7], "r²SCAN+rVV10": [-0.23, 0.62, 7.0, 8.1, 8.9], "optB88-vdW": [-0.27, 8.1, 9.1, 9.7], "RPBE": [-0.43, 0.45, 8.8, 9.7, 10.2], "bonds_at_the_saddle": "Si–Si 3.72 Å", "log10_prefactor": 13.6}, {"step": "Si2H6* → Si2H6(g)", "rev-vdW-DF2": [1.84, 1.84, -2.3, 1.1, 3.5], "r²SCAN+rVV10": [1.93, 1.93, -3.2, 0.4, 2.9], "optB88-vdW": [1.88, 1.88, -2.7, 0.8, 3.2], "RPBE": [0.96, 0.96, 7.0, 8.8, 10.1], "log10_prefactor": 17.3}], "N(CH3)2*": [{"step": "N(CH3)2* → CH3NCH2* + H*", "rev-vdW-DF2": [0.26, 0.97, 4.3, 5.8, 6.9], "r²SCAN+rVV10": [0.28, 1.07, 3.2, 4.9, 6.1], "optB88-vdW": [0.25, 1.0, 4.0, 5.5, 6.6], "RPBE": [0.3, 1.15, 2.3, 4.2, 5.5], "bonds_at_the_saddle": "C–H 1.92 Å", "log10_prefactor": 14.3}]}, "the_precursor_alone": {"about": "One dose and purge of the precursor on the clean face at 400 °C, in rev-vdW-DF2's simulation.", "gases_given_off_less_taken_up_per_nm2": {"H2(g)": 2.9, "CH3NCH2(g)": 1.9, "[Sc(N(CH3)2)3]2(g)": -0.75, "Sc(N(CH3)2)3(g)": -0.55, "HCN(g)": 0.22}, "left_on_each_nm2": {"Sc(CH3NCH2)(N(CH3)2)*": 1.9, "C*": 0.26, "CN*": 0.095, "C2*": 0.062}, "one_of_its_routes": "[Sc(N(CH3)2)3]2(g) → 2 Sc(CH3NCH2)(N(CH3)2)* + 2 CH3NCH2(g) + 2 H2(g)", "steps": [{"step": "[Sc(N(CH3)2)3]2(g) → 2 Sc(N(CH3)2)3*", "rev-vdW-DF2": [-5.22, 0.0, 3.6, 3.6, 3.6], "r²SCAN+rVV10": [-5.5, 0.0, 3.6, 3.6, 3.6], "optB88-vdW": [-5.48, 0.0, 3.6, 3.6, 3.6], "RPBE": [-1.98, 0.0, 3.5, 2.1, 0.3]}, {"step": "Sc(N(CH3)2)3* → Sc(CH3NCH2)(N(CH3)2)2* + H*", "times": "2", "values": "as above"}, {"step": "Sc(CH3NCH2)(N(CH3)2)2* → Sc(N(CH3)2)2* + CH3NCH2*", "times": "2", "values": "as above"}, {"step": "Sc(N(CH3)2)2* → Sc(CH3NCH2)(N(CH3)2)* + H*", "times": "2", "values": "as above"}, {"step": "CH3NCH2* → CH3NCH2(g)", "times": "2", "values": "as above"}, {"step": "2 H* → H2*", "times": "2", "values": "as above"}, {"step": "H2* → H2(g)", "times": "2", "values": "as above"}]}, "by_thermodynamics": {"about": "Each reactant's most favourable overall reaction by itself or with the film, whatever its rate, among the calculated solids and this network's gases, by rev-vdW-DF2's free energy at 300 °C.", "Sc(N(CH3)2)3": {"reaction": "12 ScSi(s) + [Sc(N(CH3)2)3]2(g) → 8 ScH2(s) + 6 ScN(s) + 12 SiC(s) + 10 H2(g)", "electronic energy, and free energy at 200, 300 and 400 °C with each gas at 1 bar, in eV": {"rev-vdW-DF2": [-18.62, -25.18, -25.76, -26.37], "r²SCAN+rVV10": [-20.47, -27.03, -27.61, -28.22], "optB88-vdW": [-20.53, -27.1, -27.67, -28.29], "RPBE": [-9.55, -16.12, -16.69, -17.31]}, "agreement": "The functionals agree on the sign at 300 °C, where they differ by up to 10.98 eV, or 45% of its mean size."}, "Si2H6": {"reaction": "Si2H6(g) → 2 Si(s) + 3 H2(g)", "electronic energy, and free energy at 200, 300 and 400 °C with each gas at 1 bar, in eV": {"rev-vdW-DF2": [-0.58, -1.56, -1.74, -1.92], "r²SCAN+rVV10": [-0.48, -1.46, -1.64, -1.82], "optB88-vdW": [-1.49, -1.67, -1.86], "RPBE": [-0.12, -1.1, -1.28, -1.46]}}}, "decomposition_in_the_gas": {"method": "Single points in Gaussian bases in our DFT code, on PBE0-D3(BJ) structures, for the single steps that a search with the learned potential OrbMol-v2 found likeliest. Saddles have transition-state theory's rates, and bonds that break without one a ceiling, from rejoining at every collision. The rates are for 10 Pa of the vapour in 100 Pa of N2, and are forward ones alone, so less is lost where the products rejoin. Surfaces, chains and routes of several steps aren't counted, and can be far faster. Against 5 measured rates of silanes' and aluminium alkyls' eliminations at high pressure, the rates were off by a mean factor of 18.1 in ωB97M-V, 19.8 in PBE0-D3(BJ) and 86.0 in r²SCAN-D4. As free-energy barriers, in ωB97M-V, 8 differences between them of over 0.2 eV (0.68 on average) were 29% off, and 100% had the right sign. So ωB97M-V missed our pass mark (tenfold, with differences under 50% off and 85% right in sign). No transition metal's rate was checked, nor the slowing at low pressure. These rates aren't in the simulation.", "Sc(N(CH3)2)3": {"fastest_at_400_°C": "Sc(N(CH3)2)3 → ScH(N(CH3)2)2 + CH3NCH2", "doubts": ["These are the rates of the route through single Sc(N(CH3)2)3 alone, and neither the vapour's rate nor a ceiling on it: at 300 °C it's mostly oligomers, which may decompose far faster by themselves."], "log10 of the calculated channels' forward rate per second at 200, 300 and 400 °C": {"ωB97M-V": [-8.9, -2.8, 1.4], "PBE0-D3(BJ)": [-10.2, -3.9, 0.6], "r²SCAN-D4": [-9.3, -3.1, 1.2], "ωB97M(2)": [-10.0, -3.7, 0.7], "CCSD(T)": [-9.9, -3.6, 0.8]}, "notes_on_the_results": {"doubts": ["The splitting of Sc2(N(CH3)2)6 isn't counted as decomposition. In ωB97M-V, under 0.1% of the formula units in 10 Pa are single Sc(N(CH3)2)3 at 100 °C, and under 0.1% at 400 °C. The total lacks their reactions with each other, and the oligomers' own channels."]}}, "Si2H6": {"fastest_at_400_°C": "Si2H6 → SiH4 + SiH2", "doubts": ["Some of these results are doubtful; see the notes after them."], "log10 of the calculated channels' forward rate per second at 200, 300 and 400 °C": {"ωB97M-V": [-7.6, -3.8, -1.2], "PBE0-D3(BJ)": [-9.8, -5.4, -2.5], "r²SCAN-D4": [-9.9, -5.5, -2.6], "ωB97M(2)": [-8.0, -4.1, -1.5], "CCSD(T)": [-8.0, -4.1, -1.5]}, "notes_on_the_results": {"doubts": ["This molecule is one of the check's. At 327 °C and high pressure, ωB97M-V's rate for single molecules is 25 times too fast."]}}}}, "simulated_growth": {"about": "Simulated every 25 °C. Growth is the metal's atoms a nm² in the last cycle, and counts from 0.15. It's unlimited, as in chemical vapour deposition, if it's over 30 or if a dose of the precursor by itself still deposits over a quarter as much after 200 to 1,900 s of it, on the shared steps, which lack any traps or routes that this cycle's add. That deposit may then still be changing, by tenfold or more. What one reactant deposits otherwise is named at about that share, and etching is a net loss of the metal. Such rates assume an endless supply of gas. Self-limited growth needn't be saturated, since the cycle may clear the residues that stop a reactant by itself. A window is where growth is self-limited, the metal's share of the deposit is within 9 at.% of the film's, the precursor doesn't go on depositing with its residues, and no foreign solid is named. One is named only if it's favoured at the end of every dose (in unlimited growth, of the precursor's), among the elements and the incomplete set of compounds, nearly all binary, that were calculated. The face also has to hold over one atom a nm² of each of its foreign elements, even if only in whole ligands, so a solid may be favoured within a window too. Of several, the one that gains most for each of its atoms is named, though another may be more stable. Wherever growth passed those tests as self-limited, up to five cycles were also run with the precursor's dose 100 times as long, and likewise with that of any co-reactant with Al or Zn. The precursor's part of a deposit is its metal, and that co-reactant's is all the rest. Unless that part was then under 4.5 atoms a nm², or under 7.5 times the usual growth, whole runs followed with the dose 10 and 100 times as long, and one that swings gives its mean. A rise from one length to the next is steep if each usual dose's length adds over 0.15 atoms a nm², and over a quarter of the usual growth. Growth doesn't count as self-limited where that part passes 45 atoms a nm² (80 for the precursor on a metal, with a co-reactant of Si or B, or with one of Al or Zn where the precursor alone deposits under 0.15) with or after a steep rise, even if it then levels off. Where the hundredfold dose gave under 45, but over 13.5 and over 22.5 times the usual growth, a dose 1,000 times as long was run too, which counts only if its own rise is steep. All those runs start from the clean face, which a longer dose can poison sooner, so a rise can be missed. The amounts are given up to 400 °C, and not for the further runs. All four functionals put every checked deposition from a halide, a carbonyl or RuO4 too far uphill, by about half of its enthalpy's mean size, so a lack of growth, or etching, may be false even where they agree.", "doubt": "Any metal from the precursor by itself grows at this compound face's rates, though it would soon cover the face, so such growth may be false. The precursor's carbon has no sink in the model's main runs, so any that stays shuts the face, and limits the growth by assumption. A lack of deposition by the precursor alone, or a window's upper end, is therefore no sign that it's stable. In the other limit, if its carbon can also become graphite with no barrier, which may be too easy, the precursor alone first goes on depositing at 425 °C in rev-vdW-DF2. Only bare C atoms and chains become graphite, so any other fragments can jam the face, and delay that by over 100 K.", "rev-vdW-DF2": {"outcomes": {"50 to 175 °C": "no growth of ScSi, with solid SiC favoured", "200 to 300 °C": "no growth of ScSi, with solid C favoured", "325 to 400 °C": "no growth of ScSi, with solid SiC favoured", "425 to 450 °C": "no growth of ScSi, with solid SiC favoured; the precursor by itself deposits more if its residues can form Sc2C3", "475 °C": "unlimited growth, with solid SiC favoured; the precursor by itself deposits more if its residues can form Sc2C3", "500 °C": "unlimited growth, with solid C favoured; the precursor by itself deposits more if its residues can form Sc2C3", "525 °C": "unlimited growth, with solid C favoured; the precursor by itself deposits more if its residues can form ScN", "550 °C": "unlimited growth, with solid C favoured; the precursor by itself deposits more if its residues can form Sc4C3", "575 to 650 °C": "unlimited growth, with solid ScN favoured; the precursor by itself deposits more if its residues can form Sc2C"}, "°C": [100, 150, 200, 250, 300, 350, 400], "Sc in a cycle": [0, 0, 0, 0, 0, 0.017, 0.037], "Si in a cycle": [0, 0, 0, 0, 0, 0.017, 0.037], "Sc from the precursor alone, with no sink for its carbon": [0, 0, 0, 0, 0, 0.0077, 0.043], "the same if its residues can form solids": [0, 0, 0, 0, 0, 0.0078, 0.1], "Sc from the precursor alone, if its residues can form solids, and its carbon graphite, with no barrier": [0, 0, 0, 0, 0, 0.0078, 0.13], "still_changing_in_the_last_cycle": "375 to 450 °C", "earlier_cycles_that_did_grow_where_the_last_doesn't,_if_ten_or_more": {"400 °C": 18}, "C left in broken ligands by its first dose": [3.0, 3.0, 3.0, 3.0, 3.4, 4.5, 4.3], "at_400_°C_where_the_cycles_give_no_growth": {"left_on_each_nm2": {"Si*": 17, "C2*": 5.7, "N*": 2.3, "Sc(CH3NCH2)(N(CH3)2)*": 0.16}, "most_limiting_step": "None was confirmed. Making Sc(CH3NCH2)(N(CH3)2)* → Sc(N(CH3)2)* + CH3NCH2* ten times faster both ways raises the growth a few cycles later from 0.035 to 0.081, the most of 28 tried that pile up no residue, but that gain fades. Over the last 20 of 200 more cycles the mean growth is 0.021 with that haste, and 0.019 without. No other step was followed so long."}}, "r²SCAN+rVV10": {"outcomes": {"50 °C": "no growth of ScSi", "75 to 475 °C": "no growth of ScSi, with solid SiC favoured", "500 to 550 °C": "no growth of ScSi, with solid SiC favoured; the precursor by itself deposits more if its residues can form Sc2C3", "575 °C": "growth, with solid SiC favoured; the deposit rises steeply with a longer dose of Sc(N(CH3)2)3, to several layers; the precursor by itself deposits more if its residues can form Sc2C3", "600 °C": "unlimited growth, with solid C favoured; the precursor by itself deposits more if its residues can form ScN", "625 °C": "unlimited growth, with solid C favoured; the precursor by itself deposits more if its residues can form Sc4C3", "650 °C": "unlimited growth, with solid ScN favoured; the precursor by itself deposits more if its residues can form Sc2C"}, "°C": [100, 150, 200, 250, 300, 350, 400], "Sc in a cycle": [0, 0, 0, 0, 0, 0, 0.014], "Si in a cycle": [0, 0, 0, 0, 0, 0, 0.014], "Sc from the precursor alone, with no sink for its carbon": [0, 0, 0, 0, 0, 0, 0.0054], "Sc from the precursor alone, if its residues can form solids, and its carbon graphite, with no barrier": [0, 0, 0, 0, 0, 0, 0.0055], "still_changing_in_the_last_cycle": "425 and 500 to 550 °C", "C left in broken ligands by its first dose": [3.0, 3.0, 3.0, 3.0, 3.1, 3.8, 4.3], "at_400_°C_where_the_cycles_give_no_growth": {"left_on_each_nm2": {"Si*": 16, "Sc(CH3NCH2)(N(CH3)2)*": 1.6, "C2*": 1.1, "N*": 0.73}}}, "optB88-vdW": {"outcomes": {"50 to 200 °C": "no growth of ScSi, with solid SiC favoured", "225 to 350 °C": "no growth of ScSi, with solid C favoured", "375 °C": "no growth of ScSi, with solid SiC favoured", "400 to 425 °C": "unlimited growth, with solid C favoured", "450 °C": "unlimited growth, with solid SiC favoured", "475 °C": "unlimited growth, with solid SiC favoured; the precursor by itself deposits more if its residues can form Sc2C3", "500 °C": "unlimited growth, with solid C favoured; the precursor by itself deposits more if its residues can form Sc2C3", "525 °C": "unlimited growth, with solid C favoured; the precursor by itself deposits more if its residues can form ScN", "550 °C": "unlimited growth, with solid C favoured; the precursor by itself deposits more if its residues can form Sc4C3", "575 to 650 °C": "unlimited growth, with solid ScN favoured; the precursor by itself deposits more if its residues can form Sc4C3"}, "°C": [100, 150, 200, 250, 300, 350, 400], "Sc in a cycle": [0, 0, 0, 0, 0, 0.027, 0.22], "Si in a cycle": [0, 0, 0, 0, 0, 0.027, 0.22], "Sc from the precursor alone, with no sink for its carbon": [0, 0, 0, 0, 0, 0.011, 0.11], "Sc from the precursor alone, if its residues can form solids, and its carbon graphite, with no barrier": [0, 0, 0, 0, 0, 0.011, 0.18], "C left in broken ligands by its first dose": [3.0, 3.0, 3.0, 3.0, 3.2, 4.5, 4.5], "at_375_°C_where_the_cycles_give_no_growth": {"left_on_each_nm2": {"Si*": 16, "C2*": 1.9, "N*": 1.4, "Sc(CH3NCH2)(N(CH3)2)*": 1.2}, "most_limiting_step": "Sc(CH3NCH2)(N(CH3)2)* → Sc(N(CH3)2)* + CH3NCH2*, in the dose and purge of Si2H6. Its barrier on the bare face is 2.04 eV. Made ten times faster both ways, it raises the growth a few cycles later from 0.09 to 0.34, the most of 26 tried that pile up no residue. Over the last 20 of 200 more cycles the mean growth is 0.24 with that haste, and 0.081 without."}}, "RPBE": {"outcomes": {"50 to 75 °C": "no growth of ScSi", "100 to 125 °C": "no growth of ScSi, with solid SiC favoured", "150 to 300 °C": "no growth of ScSi, with solid C favoured", "325 to 375 °C": "no growth of ScSi, with solid SiC favoured", "400 to 525 °C": "unlimited growth, with solid C favoured", "550 to 575 °C": "unlimited growth, with solid ScN favoured", "600 to 625 °C": "unlimited growth, with solid ScN favoured; the precursor by itself deposits more if its residues can form Sc2C", "650 °C": "unlimited growth, with solid Sc4C3 favoured; the precursor by itself deposits more if its residues can form Sc2C"}, "°C": [100, 150, 200, 250, 300, 350, 400], "Sc in a cycle": [0, 0, 0, 0, 0, 0.026, 0.41], "Si in a cycle": [0, 0, 0, 0, 0, 0.026, 0.41], "Sc from the precursor alone, with no sink for its carbon": [0, 0, 0, 0, 0, 0.0083, 0.14], "Sc from the precursor alone, if its residues can form solids, and its carbon graphite, with no barrier": [0, 0, 0, 0, 0, 0.0083, 0.14], "C left in broken ligands by its first dose": [3.0, 3.0, 3.1, 3.4, 4.1, 4.1, 3.9], "at_375_°C_where_the_cycles_give_no_growth": {"left_on_each_nm2": {"Si*": 14, "Sc(CH3NCH2)(N(CH3)2)*": 1.9}, "most_limiting_step": "Sc(CH3NCH2)(N(CH3)2)* → Sc(N(CH3)2)* + CH3NCH2*, in the dose and purge of Si2H6. Its barrier on the bare face is 2.05 eV. Made ten times faster both ways, it raises the growth a few cycles later from 0.11 to 0.88, the most of 15 tried that pile up no residue. Over the last 20 of 200 more cycles the mean growth is 0.87 with that haste, and 0.11 without."}}, "rev-vdW-DF2, if every adsorbate crowds every other": {"50 to 275 °C": "no growth of ScSi", "300 to 350 °C": "no growth of ScSi, with solid SiC favoured", "375 to 400 °C": "no growth of ScSi", "425 to 475 °C": "no growth of ScSi; the precursor by itself deposits more if its residues can form Sc2C3", "500 °C": "no growth of ScSi; the precursor by itself deposits more if its residues can form ScN", "525 °C": "no growth of ScSi; the precursor by itself deposits more if its residues can form Sc4C3", "550 to 650 °C": "no growth of ScSi"}}, "one_simulated_cycle": {"about": "Cycle 100 of rev-vdW-DF2's simulation at 400 °C, on each nm². Only the largest amounts are given.", "doses": [{"dose": "Sc(N(CH3)2)3", "gases_given_off_less_taken_up": {"CH3NCH2(g)": 0.051, "H2(g)": 0.045, "HCN(g)": 0.027, "Sc(N(CH3)2)3(g)": -0.024, "C2H2(g)": 0.0072, "[Sc(N(CH3)2)3]2(g)": -0.0057}, "left_after_its_purge": {"Si*": 17, "C2*": 5.7, "N*": 2.3, "Sc(CH3NCH2)(N(CH3)2)*": 0.19, "C*": 0.11}, "change_in_solids": {}}, {"dose": "Si2H6", "gases_given_off_less_taken_up": {"H2(g)": 0.15, "HCN(g)": 0.02, "Si2H6(g)": -0.019, "CH3NCH2(g)": 0.01, "C2H2(g)": 0.0098}, "left_after_its_purge": {"Si*": 17, "C2*": 5.7, "N*": 2.3, "Sc(CH3NCH2)(N(CH3)2)*": 0.16, "C*": 0.12}, "change_in_solids": {"ScSi(s)": 0.025}}], "atoms_still_piling_up_in_each_cycle": {"C": 0.011}}, "simulated_window_up_to_400_°C": {"rev-vdW-DF2": "none", "r²SCAN+rVV10": "none", "optB88-vdW": "none", "RPBE": "none", "agreement": "No functional has one.", "rev-vdW-DF2, if every adsorbate crowds every other": "none"}}